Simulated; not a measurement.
{"formula": "Tb5CuBi3", "space_group": "P-62m", "property": "orbital make-up of the electronic states", "method": {"name": "r²SCAN+rVV10, with Löwdin's projections of the states", "program": "our DFT code", "known_error": "In our tests on 61 crystals, our DFT code and VASP agreed within 0.05 eV on a centre and 1 point on a share nine times in ten, but another choice of orbitals often changes a share by 10 to 60% of itself, and typically moves a centre by 0.1 eV, or by 0.3 for an early metal's d and 0.7 for a metal's p."}, "notes": ["Our DFT code projects the states on free atoms' orbitals, made orthogonal by Löwdin's method, and our own script averages over energy, so counts and shares are approximate.", "A shell's centre is the mean energy of the middle 80% of its filled states, over all its element's atoms, and its marks are the means around their 10% and 90% points. Its count includes its share of the bonds, so a formally empty shell has one too.", "Energies are from the Fermi level, and states are counted down to −12 eV, or −17 for Tb 5d, Bi 6s and Bi 6p. A shell may have gaps between its marks, so its centre is a mean and needn't be a level. Weight in a distant band can pull a mark far out, and the centre too.", "Densities of states are of both spins, and are converged to about 5%, except beside narrow peaks and in dips. Those at the Fermi level are averaged over about 0.1 eV, so beside a steep edge they take in its tail.", "The rest of the states lies in shells that aren't named, such as most elements' outer s, or in no orbital, as between the atoms. Most metals' empty p shells aren't projected on, so their neighbours' counts and shares take in part of that weight.", "The d shell of Tb is wide enough to take in part of the neighbours' states, so its weight in the filled states and at the Fermi level can be too high.", "These states are calculated without spin–orbit coupling, which would split Bi 6p.", "The remaining notes are on the crystal's structure and ground state.", "Tb is calculated as trivalent, with its 4f electrons held in the core, so their moment and levels are left out. Its PAW file is pslibrary's, regenerated with an added f projector that was set by agreement with VASP.", "The ground state's values with spin–orbit coupling are our DFT code's without it, plus the changes that VASP finds in r²SCAN, since our DFT code can't add it with our PAW files that hold 4f electrons in the core."], "caution": "The crystal's structure or ground state is in some doubt; see the notes after the results.", "values": {"filled_shells": {"Tb 5d": {"electrons_per_atom": 2.3, "centre_eV": -2.0, "lower_mark_eV": null, "upper_mark_eV": -0.2}, "Cu 3d": {"electrons_per_atom": 9.7, "centre_eV": -3.43, "lower_mark_eV": -3.9, "upper_mark_eV": -2.7}, "Bi 6s": {"electrons_per_atom": 1.6, "centre_eV": -11.39, "lower_mark_eV": -11.9, "upper_mark_eV": -10.1}, "Bi 6p": {"electrons_per_atom": 3.6, "centre_eV": -2.99, "lower_mark_eV": -4.6, "upper_mark_eV": -1.7}}, "states_at_the_fermi_level_per_eV_per_atom": 0.77, "mean_states_per_eV_per_atom_in_ranges_from_the_fermi_level": {"−1.5 to 0 eV": 0.4, "−0.3 to 0 eV": 0.83, "0 to 0.3 eV": 0.77, "0 to 1.5 eV": 0.63}, "shares_at_the_fermi_level_percent": {"Tb 5d": 85, "Bi 6p": 4, "Cu 3d": 1, "Bi 6s": 1, "the rest": 9}, "states_at_the_fermi_level_per_eV_per_atom_of_its_element": {"Tb 5d": 1.18, "Cu 3d": 0.1, "Bi 6s": 0.012, "Bi 6p": 0.085}}, "structure": {"cell": {"a": 9.267, "c": 6.363}, "sites": [["Tb", "3f", 0.2452, 0, 0], ["Tb", "3g", 0.737, 0, 0.5], ["Tb", "4h", "1/3", "2/3", 0.2504], ["Cu", "2e", 0, 0, 0.2879], ["Bi", "3f", 0.6109, 0, 0], ["Bi", "3g", 0.3818, 0, 0.5]], "relaxed_in": "r²SCAN+rVV10", "starting_structure": "a calculated one from the Materials Project"}, "ground_state": {"method": "r²SCAN+rVV10", "program": "our DFT code", "energy_above_hull_meV_per_atom": 29, "magnetic_order_without_4f_moments": "antiferromagnetic", "kind_of_order_is_decided_in_this_method": false}, "notes_on_the_results": {"notes": ["Part of Tb 5d lies far down, among the s bands, which pull its lower mark down to −6.2 eV, so that isn't given as a value.", "Within 1.5 eV of the Fermi level the density of states, per eV and atom and averaged over about 0.1 eV, is highest (0.87) at +0.50 eV. Within 1.5 eV of the Fermi level it is lowest (0.049) at −1.15 eV.", "The remaining notes are on the crystal's structure and ground state.", "The crystal's relaxation began in space group P6_3/mcm with 18 atoms in the primitive cell, and didn't keep that symmetry.", "The magnetic order is undecided, since the lowest states are too close to rank with confidence. DFT often gives a metal weak moments, outside its 4f shells, that the real one lacks, so this one's may not be real. In the real crystal, ordered 4f spins can induce such weak moments, and set their order."]}, "run_times": {"this_property": ["Our DFT code, r²SCAN+rVV10 single point with density of states, 2 runs (36 atoms, 5×5×5 k-mesh, 9×9×9 k-mesh for the density of states, spin-polarised): 33 to 50 min each on 16 vCPUs (AMD EPYC)."]}}